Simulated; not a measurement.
{"series": "N in place of As at the dislocations of GaAs", "what_changes": "the dislocation", "about": "These values are gathered from the members' own records, and the series may have further members that aren't given here. A pair of members is compared in the methods that have both. The methods disagree on it if two put it in opposite orders, each by more than any stated margin, and it's otherwise too close to tell if one is within that margin. Signs are counted likewise. A percentage is null where the mean size is within the margin. Agreement between methods doesn't show that they're right.", "quantities": [{"quantity": "the binding energy at the best place found, with the Fermi level at mid-gap unless a note says otherwise, in eV (positive for attraction)", "methods_and_checks": ["Plane-wave PAW DFT, on periodic arrays of dislocations 1 to 4 nm apart. r²SCAN relaxed the structures, and the other methods are single points. This kind of calculation missed its small check against measurements. In Si, r²SCAN binds neutral O 44% and neutral B 90% more strongly than measured, and neutral Au 53% more weakly, though measurements average over sites. A weaker check of sites, mostly against images of nitride alloys, passed with 9 of 10: in eight cases in GaN, AlN and diamond (four from one experiment) r²SCAN puts the solute on the observed side of the core, as its size alone would, and in GaN it picks the dislocation that gathers more Al, but not the one that gathers more Mg. Binding energies in other hosts, and the charge levels, are unchecked."], "members": [{"member": "30° Shockley partial (As core)", "note": "Its charge is −2 at the core and 0 in the perfect crystal. Its record lists doubts."}, {"member": "30° Shockley partial (Ga core)", "r²SCAN": 0.44, "HSE06": 0.47, "dielectric-dependent r²SCAN hybrid": 0.46}, {"member": "90° Shockley partial (As core; double period)", "r²SCAN": 0.89, "HSE06": 0.92, "dielectric-dependent r²SCAN hybrid": 0.93}, {"member": "90° Shockley partial (Ga core; double period)", "r²SCAN": 0.59, "HSE06": 0.62, "dielectric-dependent r²SCAN hybrid": 0.62}, {"member": "Frank partial of vacancy type (As core)", "note": "Its Fermi level is 58% of the way up the gap. Its record lists doubts.", "r²SCAN": 0.94, "HSE06": 0.95, "dielectric-dependent r²SCAN hybrid": 0.98}, {"member": "Frank partial of vacancy type (Ga core)", "r²SCAN": 0.73, "HSE06": 0.74}, {"member": "Lomer edge dislocation (As core)", "note": "Its Fermi level is 47% of the way up the gap. In r²SCAN the clean cell would itself take up charge at that Fermi level, so the neutral line isn't the true reference there. Its record lists other doubts.", "r²SCAN": 1.75, "HSE06": 1.8, "dielectric-dependent r²SCAN hybrid": 1.82}, {"member": "Lomer edge dislocation (Ga core)", "note": "Its Fermi level is 47% of the way up the gap. In r²SCAN the clean cell would itself take up charge at that Fermi level, so the neutral line isn't the true reference there. Its record lists other doubts.", "r²SCAN": 1.12, "HSE06": 1.16, "dielectric-dependent r²SCAN hybrid": 1.17}, {"member": "perfect screw dislocation (glide set)", "r²SCAN": 0.54, "HSE06": 0.57, "dielectric-dependent r²SCAN hybrid": 0.64}, {"member": "perfect 60° dislocation (As core)", "r²SCAN": 1.12, "HSE06": 1.14, "dielectric-dependent r²SCAN hybrid": 1.16}, {"member": "perfect 60° dislocation (Ga core)", "r²SCAN": 0.99, "HSE06": 1.02, "dielectric-dependent r²SCAN hybrid": 1.03}]}]}